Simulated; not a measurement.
{"formula": "BaMgGa2", "space_group": "Pnma", "property": "Bader charges", "method": {"name": "r²SCAN, with Bader's analysis of the density", "program": "our DFT code", "known_error": "In our tests on over 100 crystals, our DFT code's and VASP's mean charges of an element differed by 0.01 e in the median, and by about 0.3 e at most, in perchlorates, where our DFT code's match a calculation with all the electrons."}, "notes": ["Sites are numbered by element in the order of the structure's list, and are given only where an element's atoms differ by 0.05 e or more.", "A Bader charge is not an oxidation state: in a salt it's usually smaller, and in an alloy it also counts how the atoms share the space.", "Our own script averages the atoms' charges, and gives any maximum of the density on a bond between two like atoms of a non-metal or metalloid to those atoms.", "Electrons between the atoms, as in an electride, count as an atom's unless the density has a maximum there."], "values": {"mean_charges_e": {"Ba": 1.2, "Mg": 1.31, "Ga": -1.26}, "charges_of_unlike_sites_e": {"Ga1": -0.58, "Ga2": -1.38, "Ga3": -1.08, "Ga4": -1.98}, "mean_basin_volumes_Å3": {"Ba": 29.6, "Mg": 10.3, "Ga": 34.5}}, "structure": {"cell": {"a": 15.669, "b": 4.563, "c": 12.185}, "sites": [["Ba", "4c", 0.0604, 0.25, 0.2459], ["Ba", "4c", 0.2988, 0.25, 0.4811], ["Mg", "4c", 0.0579, 0.25, 0.5584], ["Mg", "4c", 0.3194, 0.25, 0.1792], ["Ga", "4c", 0.0202, 0.25, 0.9591], ["Ga", "4c", 0.1112, 0.25, 0.7848], ["Ga", "4c", 0.2725, 0.25, 0.7784], ["Ga", "4c", 0.3717, 0.25, 0.9526]], "relaxed_in": "r²SCAN", "starting_structure": "a calculated one from the Alexandria database"}, "ground_state": {"method": "r²SCAN", "program": "our DFT code", "energy_above_hull_meV_per_atom": 30, "magnetic_order": "none"}, "run_times": {"this_property": ["Our DFT code, r²SCAN single point with Bader charges (32 atoms, 96 k-points): 54 s on 16 vCPUs (Intel Xeon)."]}}